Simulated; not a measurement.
{"formula": "AgAl5Se8", "space_group": "P-42m", "property": "Seebeck coefficient against doping and temperature", "of": {"carriers": "holes"}, "method": {"name": "Boltzmann equation at a constant relaxation time, on r²SCAN's bands with spin–orbit coupling and without rVV10", "program": "The DFT code and BoltzTraP2 26.3.1", "known_error": "In our only tests with gaps over 1 eV in r²SCAN, on three oxides and TiCoSb, whose gaps reach 2.2 eV, it fell short of all 14 measured coefficients, typically by a third. Our checks add no k-points between the lines that a note describes, so a value can occasionally be off by several times what they show, above all where many bands cross near an edge, as in a supercell."}, "notes": ["Each mass is that of one parabolic band with as many holes and the same conductivity or Seebeck coefficient.", "While one sign of carrier conducts, the coefficient depends on how the relaxation time changes with energy, and not on its length. The second set of values has scattering in proportion to the density of states, which in doped crystals missed measurements by more, nearly always falling short, and sometimes had the wrong sign.", "The highest power factor is sought among the dopings of 10¹⁷ to 10²¹ per cm³ that give the coefficient the carriers' own sign, and leave the Fermi level within 0.5 eV of the gap.", "Doping only moves the Fermi level in the static crystal's bands, which is crude at 10²¹ per cm³. Phonon drag and polarons are left out, and whether the crystal can be so doped or so heated isn't calculated.", "The remaining notes are on the crystal's structure and ground state.", "r²SCAN+rVV10 puts Cu's and Ag's filled d levels too high, so such a compound's gap is typically 0.6 to 1.1 eV too narrow, and can close."], "caution": "Some of these results are doubtful; see the notes after them.", "structure": {"cell": {"a": 5.447, "c": 11.552}, "sites": [["Ag", "1a", 0, 0, 0], ["Al", "1b", 0.5, 0.5, 0.5], ["Al", "4m", 0, 0.5, 0.2562], ["Se", "4n", 0.2362, 0.2362, 0.3885], ["Se", "4n", 0.2689, 0.2689, 0.8611]], "relaxed_in": "r²SCAN+rVV10", "starting_structure": "a calculated one, made by putting other elements into a structure from the Materials Project or the Crystallography Open Database and relaxing it with the learned potential PET-OMat"}, "values": {"net_doping_per_cm3": [1e+18, 1e+19, 1e+20, 1e+21], "seebeck_coefficient_microvolt_per_K": {"300 K": [632, 434, 235, 58], "600 K": [692, 494, 296, 106], "900 K": [728, 530, 332, 138]}, "seebeck_coefficient_with_scattering_by_density_of_states_microvolt_per_K": {"300 K": [627, 428, 231, 47], "600 K": [680, 481, 283, 86], "900 K": [712, 514, 315, 121]}, "seebeck_coefficient_by_axis_microvolt_per_K": {"a": {"300 K": [632, 434, 235, 58], "600 K": [692, 494, 296, 106], "900 K": [728, 530, 332, 138]}, "c": {"300 K": [null, null, null, null], "600 K": [null, null, null, null], "900 K": [null, null, null, 244]}}, "conductivity_over_relaxation_time_1e18_per_ohm_m_s": {"300 K": [0.029, 0.29, 2.9, 27], "600 K": [0.028, 0.28, 2.8, 26], "900 K": [0.026, 0.26, 2.6, 25]}, "conductivity_over_relaxation_time_by_axis_1e18_per_ohm_m_s": {"a": {"300 K": [0.043, 0.43, 4.3, 41], "600 K": [0.042, 0.41, 4.1, 39], "900 K": [0.039, 0.39, 3.9, 37]}, "c": {"300 K": [null, null, null, null], "600 K": [null, null, null, null], "900 K": [null, null, null, 0.09]}}, "undoped_seebeck_coefficient_microvolt_per_K": {"900 K": -399}, "undoped_seebeck_coefficient_with_scattering_by_density_of_states_microvolt_per_K": {"900 K": -916}, "undoped_seebeck_coefficient_by_axis_microvolt_per_K": {"a": {"900 K": -306}, "c": {"900 K": -1163}}, "undoped_conductivity_over_relaxation_time_1e18_per_ohm_m_s": {"900 K": 0.00012}, "undoped_conductivity_over_relaxation_time_by_axis_1e18_per_ohm_m_s": {"a": {"900 K": 0.00016}, "c": {"900 K": 3.9e-05}}, "undoped_carriers_of_each_sign_per_cm3": {"900 K": 1400000000000000.0}, "fermi_level_below_the_valence_band_top_eV": {"300 K": [-0.13, -0.07, -0.01, 0.13], "600 K": [-0.31, -0.19, -0.06, 0.12], "900 K": [-0.5, -0.32, -0.14, 0.1]}, "conductivity_mass_in_electron_masses": {"300 K": [0.98, 0.98, 0.98, 1.0], "600 K": [1.0, 1.0, 1.0, 1.1], "900 K": [1.1, 1.1, 1.1, 1.1]}, "seebeck_mass_in_electron_masses": {"300 K": [2.9, 2.9, 2.8, 2.0], "600 K": [2.3, 2.3, 2.3, 1.9], "900 K": [2.1, 2.1, 2.0, 1.8]}, "highest_power_factor_over_relaxation_time_1e10_W_per_m_K2_s": {"300 K": 18, "600 K": 35, "900 K": 49}, "doping_at_that_power_factor_per_cm3": {"300 K": 2e+20, "600 K": 4e+20, "900 K": 7e+20}, "seebeck_coefficient_at_that_power_factor_microvolt_per_K": {"300 K": 170, "600 K": 169, "900 K": 172}, "gap_of_these_bands_eV": 1.82}, "ground_state": {"method": "r²SCAN+rVV10", "program": "dft", "energy_above_hull_meV_per_atom": 14, "magnetic_order": "none"}, "notes_on_the_results": {"notes": ["The bands have a gap of 1.82 eV, against a gap of 1.82 eV without spin–orbit coupling.", "Within 0.3 eV of their top, the valence bands have maxima at A (one valley, shared by 2 bands) and at Γ (one valley, in one spin–orbit branch, 0.27 eV lower). Valleys with a barrier of under 15 meV between them count as one. Where the coupling parts the spins, a valley that is named for a point may lie beside it. Where two bands cross, the interpolation can make the crossing look like a valley.", "The sums count the calculated bands' states within 1.2 eV of the band edges, with BoltzTraP2's limit on the Fermi function's argument (fd._FD_XMAX) set to 60. For the second set, our script finds the mean squared velocity at each energy in bins of 0.005 meV, on up to eight randomly shifted k-meshes.", "BoltzTraP2 interpolated the bands from 668 k-points that symmetry leaves distinct, and misses further points near the edges by about 1 meV. The crystal's lattice planes lie up to 11.6 Å apart, so each k-point near a band edge was put on a line of 16 across the zone, at right angles to those planes. As a check, the sums were repeated with lines of half as many, and with a Fourier series that is smoother from one line to the next, each time with other random shifts. That changes the given tables of Seebeck coefficients and conductivities by 5% or less, with a coefficient's size taken as at least 86 μV/K and at most 500. Any that it changes by over 5%, or doesn't give, is null, as is an axis's coefficient wherever its conductivity is. So is any mass or power factor that rests on one, or itself changes by over 10%, or whose best doping isn't settled.", "The undoped values hang on the gap, and the coefficient above all on the assumption that electrons and holes have the same relaxation time. At 900 K they hold only for a perfect crystal, since a real one's defects can outnumber so few carriers. At 300 and 600 K so few carriers cross the gap that they aren't given.", "The values without an axis are for grains of all orientations side by side. It can conduct under 5% as well along c as it does at best, so the coefficient there is of little use."]}, "run_times": {"this_property": ["r²SCAN single point, 2 runs (14 atoms): 12 s (32 k-points) and 25 s (128 k-points) on 4 vCPUs (AMD EPYC).", "r²SCAN single point with band energies, 2 runs (14 atoms, 32 k-points): 16 s (bands at 12 k-points) and 23 s (bands at 26 k-points) on 4 vCPUs (AMD EPYC).", "r²SCAN+SOC single point with band energies, 3 runs (14 atoms, 32 k-points): from 12 s (bands at 24 k-points) to 2.9 min (bands at 175 k-points) on 16 vCPUs, summing to 5.4 min.", "r²SCAN+SOC single point with band energies, 2 runs (14 atoms, 32 k-points, bands at 204 k-points): 4.7 to 5.2 min each on 16 vCPUs (Intel Xeon).", "BoltzTraP2, band interpolation and Boltzmann transport, 3 runs (14 atoms, 22 bands): from 17 s (351 irreducible k-points) to 22 s (668 irreducible k-points) on 4 vCPUs (AMD EPYC), summing to 58 s.", "BoltzTraP2, band interpolation and search for valleys (14 atoms, 22 bands, 266 irreducible k-points): 2 s on 4 vCPUs (AMD EPYC).", "Together these used 4.2 vCPU-hours."]}}